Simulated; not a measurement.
{"property": "core-level binding energies and their shifts (XPS)", "surface": "bare Pt(111)", "species": "HCOOH (formic acid), adsorbed whole. 1 of its O is bonded to 1 Pt of the surface.", "structure_from": "r²SCAN+rVV10 in our DFT code relaxed it, after a search with a learned potential. It's the lowest structure found in which the adsorbate stays whole, and its reactions, which may lead lower, weren't searched for. In that functional it lies at -0.77 eV from the clean slab and the free adsorbate.", "series": ["Core levels after adsorption of HCOOH on the close-packed faces of bare metals, changing the metal"], "slab": "The slab was cut from the bulk crystal, with 4 atomic layers. The lowest 2 are held at the bulk's places. Here its cell has 64 Pt, 2 O, C and 2 H in all, on 1.07 nm², which makes 0.94 of the added species per nm².", "definition": "A binding energy is the energy that takes one electron out of that atom's core shell, with the other electrons relaxed and the nuclei held, as in the main line of an X-ray photoelectron spectrum (XPS). It counts from the Fermi level. For a shift from a gas, the clean face's work function is added. A shift is this line less the other, so that a positive one is a higher binding energy. Its initial-state part is the change in the depth of the shell's Kohn–Sham level without a hole, and its final-state part is the rest, which is negative where the hole is better screened. Satellites, multiplets and vibrations are left out.", "method": "Plane-wave PAW DFT in VASP 6.6.1, in r²SCAN, RPBE and PBEsol, all on that one structure, with a cutoff of 450 eV, real-space projectors, Gaussian smearing of 0.15 eV, a Γ-centred 3×3 mesh, and the Coulomb kernel cut off across the vacuum. The PAW files are Pt, O, C and H. Each energy is the difference of two self-consistent total energies, with and without the hole (ΔSCF). The hole is spherical and has no spin, and the rest of the core is frozen. The runs have no spin. The electron goes to the Fermi level. Our own classical correction, for a charge and its mirror image with the calculated dipole, takes out the repulsion of the hole's periodic images. Charges are Bader's, from critic2, and count the hole's own. They're only a rough guide to a shift, since a hole makes its atom's basin swell, and the border between two atoms of one element moves easily. So a species' gain of Bader electrons overstates what the hole draws from the slab, most of all where its atom is bonded to the surface. A bond here is a distance within about 0.4 Å of the sum of two covalent radii.", "scale": "The calculation gives only differences, so each functional is made to match one measured line of each element, which no shift depends on: O 1s at 539.9 eV in H2O gas (as given by Ozaki et al., 2016); C 1s at 290.84 eV in CH4 gas (as given by Wang and Chong, 2025); Pt 4f7/2 at 71.07 eV from the Fermi level in platinum (as given by NIST Technical Note 1289).", "known_errors": "Our lab check was on faces of metals, clean and with atoms or small molecules. r²SCAN missed 19 measured shifts of the substrate's own top atoms by 0.07 eV on average, or 20% of their mean size (RPBE by 0.06 eV and PBEsol by 0.06 eV), and by 0.1 at most, and had the right sign in 15 of the 15 of 0.2 eV or more. It missed 34 binding energies by 0.20 eV on average, or 0.05% (RPBE by 0.26 eV and PBEsol by 0.27 eV), and by 0.7 at most. In a change of those from one species or surface to another it missed by 0.29 eV, or 23% of the changes' mean size. That met our own marks. On the molecules by which we chose the PAW files, r²SCAN's shifts differed on average from those of all-electron PySCF, whose whole core relaxes, by 0.03 eV for O (2%; 8 molecules; 0.05 eV in the final-state part alone), 0.05 eV for C (1%; 10 molecules; 0.03 eV in the final-state part alone) and 0.03 eV for Pt (2%; 3 molecules; 0.05 eV in the final-state part alone). In tests on Al, Cu or Ru, a line moved by 0.02 eV on average and 0.07 at most with the holes twice as far apart, at the same coverage (6 holes, in PBEsol); by 0.01 eV on average and 0.02 at most with a finer k-mesh (6 holes, in PBEsol); by 0.04 eV on average and 0.14 at most with a cutoff of 600 eV and exact projectors (6 holes, in r²SCAN). At the top of a tall species the holes' distance moved one by 0.11 eV. No thicker slab of a metal was tested. No shift of a surface species from a free molecule was checked against measurements, and such a one also has the error of the face's vacuum level. The lines are for this coverage, and include the field of the species in the other cells. In three PBEsol tests outside metals, a quarter of the coverage moved a line by 0.14 to 0.37 eV, or 14 to 27% of the species' change to the vacuum level. A line also depends on its structure: bonds 0.02 Å shorter moved one molecule's Hf 4f by 0.22 eV.", "substrate": {"about": "Its own lines are of a hole in a supercell of 64 atoms of the bulk crystal, at the slab's calculated lattice. The scales' crystals have lattices of their own, so even a pure metal's line can differ a little from the one that sets its scale.", "binding_energy_eV": {"Pt 4f7/2": {"r²SCAN": 71.06, "RPBE": 71.06, "PBEsol": 71.06}}, "clean_face's_work_function_eV": {"r²SCAN": 5.79, "RPBE": 5.53, "PBEsol": 5.84}, "work_function_with_the_species_in_r²SCAN_eV": 5.07}, "lines": [{"line": "O 1s", "atom": "O1", "which_is": "O in HCOOH, bonded to C, and to Pt of the surface", "atoms_like_it_with_itself": 1, "bond_lengths_ang": {"C": [1.23], "surface Pt": [2.18]}, "height_over_the_clean_face's_outermost_heavy_atom_ang": 2.2, "binding_energy_eV": {"r²SCAN": 531.94, "RPBE": 531.87, "PBEsol": 531.95}, "shifts": [{"from": "free HCOOH's O bonded to C", "eV": {"r²SCAN": -1.15, "RPBE": -1.39, "PBEsol": -1.18}, "initial-state_part_in_r²SCAN_eV": 2.28, "final-state_part_in_r²SCAN_eV": -3.43}], "in_r²SCAN": {"bader_charge_without_and_with_the_hole_e": [-1.13, -0.71], "species'_gain_of_bader_electrons_with_the_hole": 0.55, "correction_for_the_hole's_images_already_included_eV": -0.02}}, {"line": "C 1s", "atom": "C2", "which_is": "C in HCOOH, bonded to H and 2 O", "atoms_like_it_with_itself": 1, "bond_lengths_ang": {"H": [1.09], "O": [1.23, 1.3]}, "height_over_the_clean_face's_outermost_heavy_atom_ang": 3.1, "binding_energy_eV": {"r²SCAN": 287.6, "RPBE": 287.37, "PBEsol": 287.42}, "shifts": [{"from": "free HCOOH's C bonded to H and 2 O", "eV": {"r²SCAN": -2.34, "RPBE": -2.53, "PBEsol": -2.33}, "initial-state_part_in_r²SCAN_eV": 1.63, "final-state_part_in_r²SCAN_eV": -3.97}], "in_r²SCAN": {"bader_charge_without_and_with_the_hole_e": [1.63, 0.4], "species'_gain_of_bader_electrons_with_the_hole": 0.83, "correction_for_the_hole's_images_already_included_eV": -0.01}}, {"line": "O 1s", "atom": "O3", "which_is": "O in HCOOH, bonded to H and C", "atoms_like_it_with_itself": 1, "bond_lengths_ang": {"H": [1.01], "C": [1.3]}, "height_over_the_clean_face's_outermost_heavy_atom_ang": 3.0, "binding_energy_eV": {"r²SCAN": 533.06, "RPBE": 533.0, "PBEsol": 532.97}, "shifts": [{"from": "free HCOOH's O bonded to H and C", "eV": {"r²SCAN": -1.91, "RPBE": -2.11, "PBEsol": -1.96}, "initial-state_part_in_r²SCAN_eV": 1.26, "final-state_part_in_r²SCAN_eV": -3.17}], "in_r²SCAN": {"bader_charge_without_and_with_the_hole_e": [-1.21, -0.77], "species'_gain_of_bader_electrons_with_the_hole": 0.53, "correction_for_the_hole's_images_already_included_eV": -0.04}}, {"line": "Pt 4f7/2", "atom": "Pt4", "which_is": "surface Pt bonded to 9 Pt, and to O of the species", "atoms_like_it_with_itself": 1, "bond_lengths_ang": {"Pt": "2.80 to 2.84", "species O": [2.18]}, "height_over_the_clean_face's_outermost_heavy_atom_ang": 0.1, "binding_energy_eV": {"r²SCAN": 71.06, "RPBE": 71.02, "PBEsol": 71.03}, "shifts": [{"from": "the substrate's own line", "eV": {"r²SCAN": 0.0, "RPBE": -0.05, "PBEsol": -0.03}, "initial-state_part_in_r²SCAN_eV": 0.01, "final-state_part_in_r²SCAN_eV": -0.01}], "in_r²SCAN": {"bader_charge_without_and_with_the_hole_e": [0.14, 0.16], "correction_for_the_hole's_images_already_included_eV": 0.0}}], "agreement_of_the_functionals": {"shifts_whose_sign_they_agree_on": 3, "shifts_whose_sign_they_disagree_on": 0, "other_shifts_within_0.1_eV_of_zero_in_one_or_more": 1, "their_mean_span": "0.17 eV, or 13% of the shifts' mean size"}, "clean_face's_top_atoms'_binding_energies_in_r²SCAN_eV": ["Pt bonded to 9 Pt, 0.0 Å deep: 70.72", "Pt bonded to 12 Pt, 2.3 Å deep: 71.01"], "structure": {"about": "In Å, with z along the outward normal. The atoms with lines are numbered, and the rest of the species and the slab's nearest atoms follow.", "cell_ang": [[11.102, 0.0, 0.0], [-5.551, 9.615, 0.0], [0.0, 0.0, 21.0]], "atoms": ["O1 0.00 0.00 0.00", "C2 -0.11 -0.86 0.87", "O3 -0.34 -2.13 0.71", "Pt4 -0.06 -0.25 -2.17", "H -0.46 -2.36 -0.26", "H -0.01 -0.58 1.92", "Pt -1.46 -2.67 -2.24", "Pt 1.35 -2.67 -2.25", "Pt -2.86 -0.25 -2.26", "Pt -0.06 -1.83 -4.50", "Pt -1.46 2.18 -2.26", "Pt 2.74 -0.25 -2.26", "Pt 1.34 2.18 -2.27", "Pt -1.44 0.55 -4.51", "Pt 1.32 0.55 -4.51", "Pt -0.06 -5.06 -2.25"]}, "run_times": ["the ground state of a slab in VASP, in PBEsol and then RPBE and then r²SCAN (69 atoms): 1,916 s on 16 vCPUs (AMD EPYC).", "a core hole of a slab in VASP, in PBEsol and then RPBE and then r²SCAN, 4 runs (69 atoms): 2,041 to 3,196 s each on 16 vCPUs (AMD EPYC, Intel Xeon)."]}